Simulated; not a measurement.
{"formula": "La6RhAu3", "space_group": "P2_1/c", "property": "relaxed structure and formation energy", "method": {"name": "r²SCAN", "program": "our DFT code", "known_error": "On alloys and other crystals with few anions or none in our tests, it missed measured formation enthalpies by 0.05 eV per atom and volumes by 1.5% on average. Its competing phases and elements may have used any of our builds. Put on one zero, their energies agreed within 0.13 meV per atom in nine of ten, but about one magnetic run in fifty ended in another state."}, "notes": ["The values with spin–orbit coupling rest on a further run, with no atom moved. All the others leave it out. In our tests on six compounds, our DFT code and VASP differed by 0.01 eV per atom on average in the coupling's effect on the formation energy.", "The hull is built from a list of measured and predicted phases of these elements, in the same method. Most of those were relaxed by a learned potential and then loosely by DFT, which in a few left the potential's cell as it was.", "In our tests the cohesive energies of 22 transition metals missed by 0.4 eV per atom on average, and a compound carries its elements' errors in proportion.", "The states at the Fermi level are averaged over about 0.1 eV.", "A label such as La1 counts that element's sites, in the structure's order.", "The formation energy is relative to double hcp La, fcc Rh and fcc Au.", "Our list of phases has no other structure of this formula, so none was compared."], "structure": {"cell": {"a": 7.461, "b": 7.823, "c": 12.598, "beta": 120.85}, "sites": [["La", "4e", 0.0837, 0.055, 0.2467], ["La", "4e", 0.239, 0.6835, 0.0854], ["La", "4e", 0.3681, 0.1746, 0.0667], ["Rh", "2a", 0, 0, 0], ["Au", "2d", 0.5, 0, 0.5], ["Au", "4e", 0.3233, 0.1106, 0.7751]], "relaxed_in": "r²SCAN", "before_relaxation": {"source": "a calculated one from the Alexandria database", "space_group": "P2_1/c", "cell": {"a": 7.437, "b": 7.883, "c": 12.577, "beta": 120.77}, "sites": [["La", "4e", 0.0826, 0.0523, 0.2476], ["La", "4e", 0.2305, 0.6825, 0.0828], ["La", "4e", 0.3727, 0.1731, 0.0675], ["Rh", "2a", 0, 0, 0], ["Au", "2d", 0.5, 0, 0.5], ["Au", "4e", 0.3247, 0.115, 0.7741]]}}, "values": {"formation_energy_eV_per_atom": -0.671, "energy_above_hull_meV_per_atom": 76, "cohesive_energy_eV_per_atom": 4.6, "band_gap_eV": 0.0, "states_at_fermi_level_per_eV_per_atom": 0.96, "unenhanced_sommerfeld_coefficient_mJ_per_K2_per_mol_of_atoms": 2.25, "density_g_per_cm3": 8.03, "volume_Å3_per_atom": 31.57, "magnetic_order": "none", "formation_energy_with_spin_orbit_eV_per_atom": -0.688, "band_gap_with_spin_orbit_eV": 0.0, "states_at_fermi_level_with_spin_orbit_per_eV_per_atom": 0.97, "dimensions_of_bonding": 3, "is_polar": false, "nearest_neighbours_Å": {"La–Rh": 2.78, "La–Au": 3.0}, "neighbours": {"La1": "1 Rh at 2.87 Å, 3 Au (1 at 3.08, 1 at 3.14 and 1 at 3.18 Å) and 8 La at 3.93 to 4.14 Å", "La2": "1 Rh at 2.92 Å, 3 Au (1 at 3.03, 1 at 3.14 and 1 at 3.24 Å) and 9 La at 3.83 to 4.24 Å", "La3": "1 Rh at 2.78 Å, 4 Au at 3.00 to 3.55 Å and 8 La at 3.83 to 4.19 Å", "Rh": "6 La (2 at 2.78, 2 at 2.87 and 2 at 2.92 Å) [octahedron]", "Au1": "6 La (2 at 3.00, 2 at 3.03 and 2 at 3.14 Å) [octahedron, angles 83 to 97°]", "Au2": "7 La at 3.08 to 3.55 Å"}, "shortest_distances_of_other_pairs_Å": {"Au–Au": 3.9}, "lowest_mixture_of_other_formulas": [{"formula": "La5RhAu2", "space_group": "Pnma", "share_of_atoms": 0.8, "formation_energy_eV_per_atom": -0.709, "structure_is_by_analogy": true}, {"formula": "LaAu", "space_group": "Cmcm", "share_of_atoms": 0.2, "formation_energy_eV_per_atom": -0.9, "structure_is_from": "the Materials Project"}], "energy_above_that_mixture_meV_per_atom": 76}, "notes_on_the_results": {"notes": ["DFT reaches this structure both by itself and after a learned potential has taken the relaxation's first steps. No distortion of lower symmetry was looked for, except any that an order of spins or orbitals brings, so the crystal may be unstable against one.", "No lower state came from starting with parallel or opposed spins."]}, "run_times": {"relaxation_and_ground_state": ["The learned potential PET-MAD, first guess at the structure, which DFT may not use (20 atoms): 17 s on 4 vCPUs (AMD EPYC).", "Our DFT code, r²SCAN single point, 20 runs (20 atoms): from 30 s (60 k-points, light settings) to 2.1 min (60 k-points, spin-polarised, light settings) on 16 vCPUs (Intel Xeon), summing to 23 min.", "Our DFT code, r²SCAN single point (20 atoms, 18 k-points, spin-polarised): 3.1 min on 4 vCPUs (Intel Xeon).", "Our DFT code, r²SCAN relaxation, 3 runs (20 atoms): from 21 s (24 k-points, 4 steps) to 61 s (72 k-points, 7 steps) on 16 vCPUs (Intel Xeon), summing to 1.8 min.", "Our DFT code, r²SCAN single point with band energies (20 atoms, 80 k-points, bands at 128 k-points): 71 s on 16 vCPUs (Intel Xeon).", "Our DFT code, r²SCAN single point with density of states (20 atoms, 36 k-points, 288-point k-mesh for the density of states): 41 s on 16 vCPUs (Intel Xeon).", "Our DFT code, r²SCAN+SOC single point with density of states (20 atoms, 36 k-points, 288-point k-mesh for the density of states): 5.0 min on 16 vCPUs (Intel Xeon).", "Together these used 8.7 vCPU-hours."]}}